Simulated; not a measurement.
{"formula": "Ca2MgSi2O7", "space_group": "P2_1/c", "property": "relaxed structure and formation energy", "method": {"name": "r²SCAN", "program": "dft", "known_error": "On oxides and halides in our tests, it missed measured formation enthalpies by 0.07 eV per atom and volumes by 1% on average. Its competing phases and elements may have used any of our builds. Put on one zero, their energies agreed within 0.13 meV per atom in nine of ten, but about one magnetic run in fifty ended in another state."}, "notes": ["A learned potential took the relaxation's first steps, and DFT finished it. No distortion of lower symmetry was looked for, except any that an order of spins or orbitals brings, so the crystal may be unstable against one.", "The hull is built from a list of measured and predicted phases of these elements, in the same method. Most of those were relaxed by a learned potential and then loosely by DFT, which in a few left the potential's cell as it was.", "A label such as Ca1 counts that element's sites, in the structure's order.", "The formation energy is relative to fcc Ca, hcp Mg, diamond Si and O₂ molecules.", "The gap in r²SCAN is typically 20 to 30% too narrow, by our tests."], "values": {"formation_energy_eV_per_atom": -3.222, "energy_above_hull_meV_per_atom": 20, "cohesive_energy_eV_per_atom": 6.15, "band_gap_eV": 5.46, "gap_is_direct": true, "least_direct_gap_eV": 5.46, "density_g_per_cm3": 3.07, "volume_Å3_per_atom": 12.28, "magnetic_order": "none", "dimensions_of_bonding": 3, "is_polar": false, "nearest_neighbours_Å": {"Si–O": 1.61, "Mg–O": 1.9, "Ca–O": 2.28}, "neighbours": {"Ca1": "7 O (6 at 2.28 to 2.59 and 1 at 3.00 Å) [1 more O at 3.22 Å]", "Ca2": "8 O at 2.39 to 2.87 Å [1 more O at 3.34 Å]", "Mg": "4 O at 1.90 to 1.97 Å [MgO₄, with angles of 95 to 133°]", "Si1 and Si2": "4 O at 1.61 to 1.67 Å [SiO₄ tetrahedron, angles 104 to 119°]", "O1 and O3": "1 Si at 1.61 to 1.62 Å, 1 Mg at 1.90 to 1.95 Å and 2 Ca (1 at 2.28 to 2.36 and 1 at 2.87 to 3.00 Å)", "O2 and O6": "1 Si at 1.61 to 1.63 Å and 3 Ca at 2.43 to 2.73 Å", "O4": "1 Si at 1.63 Å, 1 Mg at 1.97 Å and 2 Ca at 2.38 and 2.39 Å", "O5": "2 Si at 1.67 Å (126° apart) and 1 Ca at 2.43 Å", "O7": "1 Si at 1.62 Å, 1 Mg at 1.94 Å and 2 Ca at 2.43 and 2.70 Å"}, "shortest_distances_of_other_pairs_Å": {"Mg–Si": 2.85, "Si–Si": 2.98, "Ca–Si": 3.07, "Ca–Mg": 3.27, "Ca–Ca": 3.42}, "lowest_mixture_of_other_formulas": [{"formula": "CaMgSiO4", "space_group": "Pnma", "share_of_atoms": 0.583, "formation_energy_eV_per_atom": -3.217, "structure_is_from": "the Materials Project"}, {"formula": "CaSiO3", "space_group": "P-1", "share_of_atoms": 0.417, "formation_energy_eV_per_atom": -3.277, "structure_is_from": "the Materials Project"}], "energy_above_that_mixture_meV_per_atom": 20}, "measured": ["Measured on Ca2MgSi2O7 (åkermanite, P-421m): density 2.944 g/cm³ (298 K).", "Measured on Ca2MgSi2O7 (akermanite, P-421m): density 2.95 g/cm³ (given as relative density).", "Measured on Ca2MgSi2O7 (akermanite, P-421m): density 2.944 g/cm³ (from X-ray cell).", "Measured on Ca2MgSi2O7 (akermanite, P-421m): formation enthalpy -926.2 kcal/mol (298 K).", "Measured on Ca2MgSi2O7 (akermanite, P-421m): formation enthalpy -3877.2 kJ/mol (298 K).", "Measured on Ca2MgSi2O7 (akermanite, P-421m): formation enthalpy -3865.6 kJ/mol (298 K, calorimetry).", "Measured on Ca2MgSi2O7 (P-421m): optical gap 7.0 eV (roughly, between 10 K and room temperature, from the excitation spectra of Eu²⁺).", "Measured on Ca2MgSi2O7 (P-421m): volume 12.81 Å³/atom (300 K, diffraction).", "Measured on Ca2MgSi2O7 (P-421m): volume 12.81 Å³/atom (diffraction).", "Measured on Ca2MgSi2O7 (P-421m): volume 12.82 Å³/atom (348 K, diffraction)."], "structure": {"cell": {"a": 9.122, "b": 7.71, "c": 9.826, "beta": 121.43}, "sites": [["Ca", "4e", 0.0702, 0.2175, 0.026], ["Ca", "4e", 0.4187, 0.5536, 0.6987], ["Mg", "4e", 0.2155, 0.6052, 0.8882], ["Si", "4e", 0.1607, 0.541, 0.2878], ["Si", "4e", 0.3864, 0.2295, 0.4181], ["O", "4e", 0.0045, 0.0619, 0.6404], ["O", "4e", 0.1426, 0.5512, 0.4442], ["O", "4e", 0.179, 0.7287, 0.2243], ["O", "4e", 0.2503, 0.095, 0.2837], ["O", "4e", 0.3404, 0.0705, 0.8408], ["O", "4e", 0.3745, 0.2266, 0.5759], ["O", "4e", 0.432, 0.6856, 0.0671]], "relaxed_in": "r²SCAN", "before_relaxation": {"source": "a calculated one from the Materials Project", "space_group": "P2_1/c", "cell": {"a": 9.223, "b": 7.814, "c": 9.975, "beta": 121.69}, "sites": [["Ca", "4e", 0.0692, 0.218, 0.0262], ["Ca", "4e", 0.4192, 0.5562, 0.6988], ["Mg", "4e", 0.2161, 0.6034, 0.8873], ["Si", "4e", 0.1603, 0.54, 0.2885], ["Si", "4e", 0.3867, 0.2287, 0.417], ["O", "4e", 0.004, 0.0624, 0.6403], ["O", "4e", 0.1425, 0.5485, 0.4443], ["O", "4e", 0.1776, 0.7275, 0.2255], ["O", "4e", 0.2519, 0.094, 0.2817], ["O", "4e", 0.3401, 0.0715, 0.8406], ["O", "4e", 0.3738, 0.222, 0.5732], ["O", "4e", 0.4308, 0.6875, 0.0675]]}}, "notes_on_the_results": {"notes": ["Through its 7 O, Ca1 shares a face with 1 Ca, edges with 3 Ca and 1 Si, and corners with 1 Ca, 4 Mg and 5 Si. Through its 8 O, Ca2 shares a face with 1 Ca, edges with 3 Ca, 1 Mg and 2 Si, and corners with 1 Ca, 2 Mg and 5 Si. Through its 4 O, Mg shares an edge with 1 Ca, and corners with 6 Ca and 4 Si. Through its 4 O, Si1 shares an edge with 1 Ca, and corners with 6 Ca, 2 Mg and 1 Si (Si–O–Si 126°). Through its 4 O, Si2 shares edges with 2 Ca, and corners with 4 Ca, 2 Mg and 1 Si (Si–O–Si 126°).", "Another structure of this formula, one from the Materials Project in space group P-42_1m, lies 1 meV per atom above the crystal, which counts as a tie, and its volume is about 3% larger.", "The relaxed crystal is itself among the listed phases, one from the Materials Project, and the Materials Project or the COD lists a sample in its space group.", "No moments survive from a start with parallel spins.", "The band gap is direct, at Γ."]}, "run_times": {"relaxation_and_ground_state": ["The learned potential PET-MAD, first guess at the structure, which DFT may not use (48 atoms): 16 s on 4 vCPUs (AMD EPYC).", "r²SCAN single point, 2 runs (48 atoms): 18 s (3×3×3 k-mesh, spin-polarised) and 19 s (64 k-points) on 16 vCPUs (AMD EPYC).", "r²SCAN relaxation (48 atoms, 3×3×3 k-mesh, 5 steps): 23 s on 16 vCPUs (AMD EPYC).", "r²SCAN single point with band energies, 2 runs (48 atoms, 3×3×3 k-mesh): 14 s (bands at 11 k-points) and 41 s (bands at 68 k-points) on 16 vCPUs (AMD EPYC).", "Together these used 32 vCPU-minutes."]}}